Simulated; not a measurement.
{"formula": "In7Cr9S24", "space_group": "Cm", "property": "a calculation that gave no result", "of": {"calculation": "a slab", "settings": {"faces": 3, "most_electrons": 3000, "hybrid_electrons": 1200, "states": true, "thickness": 12, "hybrid": true}, "face": "(1 1 0)"}, "method": {"name": "a slab, for the crystal as relaxed in r²SCAN", "program": "dft"}, "notes": ["The remaining notes are on the crystal's structure and ground state.", "r²SCAN can choose the wrong magnetic order, or give one to a crystal that really has none."], "caution": "The crystal's structure or ground state is in some doubt; see the notes after the results.", "structure": {"cell": {"a": 12.611, "b": 22.011, "c": 7.273, "beta": 124.75}, "sites": [["In", "2a", 0, 0, 0], ["In", "2a", 0.2465, 0, 0.7464], ["In", "2a", 0.612, 0, 0.8876], ["In", "4b", 0.245, 0.3329, 0.7427], ["In", "4b", 0.3607, 0.2421, 0.3553], ["Cr", "2a", 0.6253, 0, 0.367], ["Cr", "4b", 0.1271, 0.165, 0.3663], ["Cr", "4b", 0.1273, 0.1659, 0.8798], ["Cr", "4b", 0.3671, 0.0863, 0.3571], ["Cr", "4b", 0.37, 0.4176, 0.3733], ["S", "2a", 0.3671, 0, 0.575], ["S", "2a", 0.3882, 0, 0.1588], ["S", "2a", 0.859, 0, 0.5851], ["S", "2a", 0.8689, 0, 0.1507], ["S", "4b", 0.1029, 0.4236, 0.5941], ["S", "4b", 0.1059, 0.0913, 0.6051], ["S", "4b", 0.1147, 0.2376, 0.1123], ["S", "4b", 0.118, 0.2379, 0.6135], ["S", "4b", 0.1359, 0.0917, 0.1292], ["S", "4b", 0.1405, 0.42, 0.1624], ["S", "4b", 0.3555, 0.1577, 0.5896], ["S", "4b", 0.3559, 0.1591, 0.1071], ["S", "4b", 0.3868, 0.3391, 0.1577], ["S", "4b", 0.3892, 0.3373, 0.6151]], "relaxed_in": "r²SCAN", "starting_structure": "a calculated one from the Materials Project"}, "ground_state": {"method": "r²SCAN", "program": "dft", "energy_above_hull_meV_per_atom": 6, "magnetic_order": "antiferromagnetic"}, "notes_on_the_results": {"notes": ["The slab of (1 1 0) gave no values. A run needed more time or memory than it was given.", "The remaining notes are on the crystal's structure and ground state.", "Without a U, the gap in r²SCAN of a compound with moments on an open d shell can be several times too narrow."]}, "run_times": {"this_calculation": ["The learned potential PET-OMat, first guess at the structure, which DFT may not use (80 atoms): 17 s on 4 vCPUs (AMD EPYC).", "The learned potential PET-OMat, screening and relaxations of candidate slabs, 5 runs: from 12 s (at most 96 atoms) to 11 min (at most 200 atoms, 9 faces) on 16 vCPUs, summing to 21 min.", "r²SCAN single point, 7 runs (spin-polarised): from 60 s (80 atoms, 6 k-points, cell with vacuum) to 27 min (240 atoms, 3 k-points, cell with vacuum) on 16 vCPUs, summing to 42 min.", "r²SCAN single point, 8 runs (spin-polarised): from 12 min (160 atoms, 12 k-points, cell with vacuum) to 42 min (240 atoms, 12 k-points, cell with vacuum) on 32 vCPUs, summing to 3.2 h.", "r²SCAN relaxation in a fixed cell, 6 runs (spin-polarised, cell with vacuum): from 7.9 min (160 atoms, 3 k-points, 7 steps) to 26 min (240 atoms, 8 k-points, 6 steps) on 32 vCPUs, summing to 92 min.", "r²SCAN relaxation in a fixed cell, 2 runs (spin-polarised, cell with vacuum): 3.8 min (80 atoms, 12 k-points, 7 steps) and 6.9 min (160 atoms, 3 k-points, 6 steps) on 16 vCPUs (AMD EPYC).", "r²SCAN single point, out of memory, 2 runs (240 atoms, spin-polarised, cell with vacuum): 42 s (24 k-points) and 44 s (12 k-points) on 16 vCPUs (Intel Xeon).", "r²SCAN single point with band energies, 3 runs (spin-polarised): from 52 s (80 atoms, 12 k-points, bands at 1 k-point) to 41 min (160 atoms, 12 k-points, bands at 17 k-points, cell with vacuum) on 16 vCPUs, summing to 43 min.", "HSE06 single point with band energies (80 atoms, 4 k-points, bands at 1 k-point, spin-polarised): 3.9 min on 32 vCPUs (AMD EPYC).", "HSE06 single point (80 atoms, 6 k-points, spin-polarised, cell with vacuum): 11 min on 16 vCPUs (AMD EPYC).", "Together these used 187 vCPU-hours."]}}